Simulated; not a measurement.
{"formula": "Sn", "space_group": "Fd-3m", "property": "the elastic constants, and the bulk, shear and Young's moduli", "method": {"name": "small strains, starting from the crystal as relaxed in MS2", "program": "VASP 6.6.1", "run_in": "MS2", "as_run": ["VASP strained the relaxed crystal, in MS2."], "in_general": "The cell is strained slightly along each independent direction, its atoms are relaxed, and the elastic constants are read from the stresses, in the ground state's own method and magnetic order. The moduli are Hill's means for a dense polycrystal at 0 K. They say how a perfect crystal gives at first, and nothing of when it yields or breaks. Our DFT code, VASP or ABINIT gives the forces and stresses, and our own scripts fit the constants to them. Outside our DFT code they also relax the atoms, and they correct VASP's stress for its cutoff."}, "notes": ["VASP strained the relaxed crystal, in MS2."], "values": {"bulk_modulus_in_GPa": 41, "shear_modulus_in_GPa": 24, "Young's_modulus_in_GPa": 60}, "structure": {"origin_choice": 2, "cell": {"a": 6.536}, "sites": [["Sn", "8a", 0.125, 0.125, 0.125]], "relaxed_in": "MS2", "starting_structure": "a measured one from the Crystallography Open Database"}, "notes_on_the_results": {"notes": ["Elastic constants in GPa (atoms relaxed under strains of about 2%): C₁₁ = 63.3, C₁₂ = 30.5, C₄₄ = 30.7.", "A polycrystal, by Hill's mean: bulk modulus 41.5 GPa, shear modulus 23.9 GPa, Young's modulus 60.1 GPa, Poisson's ratio 0.26."]}, "run_times": {"this_calculation": ["The learned potential PET-OMat, finite-difference Hessian to precondition DFT's relaxation for the elastic constants, 2 runs (2 atoms): 9 to 11 s each on 4 vCPUs (AMD EPYC).", "VASP, MS2 relaxation in a fixed cell for the elastic constants, 2 runs (2 atoms, 18×18×18 k-mesh, 3 steps): 15 to 18 min each on 16 vCPUs.", "Together these used 8.8 vCPU-hours."]}}